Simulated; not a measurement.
{"material": "amorphous SiO₂/largely crystalline HfO₂ with an oxide layer of 75% Rb and 25% Mg", "family": "dipole layers between amorphous silica and largely crystalline hafnia", "design": {"dopant": "Rb", "codopant": "Mg", "share": 25}, "added_cations_1e14_per_cm2": {"Mg": 1.81, "Rb": 5.44}, "method": "Learned potentials made this structure. NEP89 quenched the two films, and PET-MAD relaxed them, and then, with every mass set to 25 u, melted the middle of the stack at 5000 K, held it at 3200 K for 4.5 ps, cooled it to 1400 K in 9 ps and then to 100 K, and relaxed it. r²SCAN at 500 eV (PAW, Γ point, dipole correction) then relaxed it for up to 12 steps, towards 0.12 eV/Å. Atoms tagged 0 stayed where the potentials put them, and those tagged 2 moved as one body. The undoped stacks' and crystalline oxides' values were calculated beforehand in the DFT code, with the same PAW files. A threshold shift is the vacuum step of a blank, which is the same stack with a layer of HfO₂, less this stack's.", "check_against_measurements": "This method missed its check: for six elements, differences between mean shifts were 0.32 V off, where 0.25 was allowed and predicting no change gives 0.44. That supports a large change's direction, and not its size. The other quantities are unchecked. No measured shift was compared for Rb.", "limits": "There is no silicon channel, gate metal or fixed charge, and the layer was put at the interface by hand. The potentials have no explicit long-range electrostatics. PET-MAD's energies favour large dipoles more than r²SCAN's do, so it probably exaggerates differences between layers. The slab's free faces can set its gap. The melt's height is fixed by an assumed volume for each oxide, which the added thickness mostly repeats.", "note": "This is one small glass. Its step scatters from glass to glass by 0.6 to 1.2 V, depending on the layer, so only the mean of many is a prediction. A state's shares are as the DFT code divides it among the atoms, and another division would give other shares.", "zero_of_the_shifts": "The blank only adds HfO₂ to HfO₂, which should shift nothing, yet its vacuum step lies 0.26 ± 0.05 V from that of the stack with no layer, for an unknown cause. So the zero of these shifts is unsure by about that much, and those from the blank were mostly more negative than the measured ones.", "threshold_shift_of_all_cells_V": {"mean": -1.719, "standard_error": 0.12, "cells": 122, "mean_from_the_stack_with_no_layer": -1.463}, "r2SCAN": {"vacuum_step_hafnia_less_silica_eV": -2.078, "slab_gap_eV": 2.13, "highest_filled_state_shares": {"O": 0.93, "Si": 0.07, "Hf": 0.0, "Rb": 0.0, "Mg": 0.0}, "lowest_empty_state_shares": {"O": 0.42, "Si": 0.0, "Hf": 0.58, "Rb": 0.0, "Mg": 0.0}, "threshold_shift_V": 1.304, "largest_force_left_eV_per_angstrom": 0.119, "dopants": {"Mg": {"effective_coordination_number": 3.65, "oxygen_bond_angstrom": 1.983, "share_of_its_oxygens_on_Si": 0.38, "share_of_its_oxygens_on_Hf": 0.62}, "Rb": {"effective_coordination_number": 4.94, "oxygen_bond_angstrom": 2.936, "share_of_its_oxygens_on_Si": 0.75, "share_of_its_oxygens_on_Hf": 0.33}}, "Si_O_Si_bridges": 43, "oxygens_on_one_Si": 10, "O_O_bonds": 0}, "structure_from_the_learned_potentials": {"cell_angstrom": [10.5, 10.5, 29.0], "elements": "O O O O O O Si O O O O Si O Si O O O O O O Si Si O O O Si O O Si Si O O Si O O O Si Si O O O Si O Si O Si O O O O O Si Si Si O O Si Si O Si O Si O Si O O O Si O O O Si O O O Hf O O O Hf Hf Hf O O O Hf Hf O O O O O O O O O O O Hf O O Hf O Hf O Hf O O Hf Hf O O Hf O O Hf Hf Hf O O O O O Hf Hf Hf O O O O O O Hf O O O Hf Hf O O Hf Hf O O O Rb O Rb Rb O Rb Mg O Rb O Mg Rb", "tags": "1000110101101101010001000110101111010011010010111001100011011011001000101211222212112122121222211111122121122121211221122221211112122112111222121111111111111", "positions_angstrom": [[0.409, 6.876, 13.171], [0.661, 9.747, 8.115], [6.392, 0.08, 5.85], [7.056, 6.276, 7.739], [10.062, 0.171, 10.085], [6.967, 5.939, 11.999], [3.548, 4.322, 8.361], [3.624, 9.662, 12.724], [1.014, 5.761, 5.492], [2.935, 8.19, 7.808], [5.894, 8.28, 12.656], [2.032, 4.522, 5.791], [3.906, 7.236, 11.379], [6.555, 9.4, 9.854], [0.21, 8.219, 5.997], [8.678, 2.261, 9.485], [8.786, 9.761, 6.839], [3.424, 5.34, 9.608], [6.623, 9.384, 8.264], [3.448, 2.837, 9.009], [7.683, 5.137, 8.67], [6.684, 10.036, 16.666], [4.848, 4.446, 7.392], [6.923, 8.059, 5.914], [3.56, 4.6, 5.139], [10.13, 6.559, 9.429], [4.735, 4.674, 11.705], [0.083, 6.417, 7.903], [2.218, 9.285, 8.615], [8.781, 2.547, 7.864], [7.212, 8.024, 10.425], [2.345, 5.285, 12.214], [4.476, 8.702, 11.838], [5.562, 9.846, 15.603], [0.452, 0.403, 5.736], [10.328, 4.404, 12.454], [10.4, 6.648, 6.293], [6.131, 1.59, 6.417], [0.695, 6.102, 10.542], [8.439, 7.825, 12.869], [1.228, 3.154, 5.342], [0.745, 5.653, 12.108], [7.602, 1.926, 6.976], [0.953, 1.858, 6.303], [9.748, 8.081, 9.778], [5.069, 4.354, 5.785], [8.833, 5.62, 9.74], [5.075, 9.48, 10.498], [6.55, 4.582, 9.705], [2.431, 1.623, 6.912], [10.278, 2.245, 7.357], [0.158, 9.221, 10.465], [8.788, 1.003, 10.584], [3.51, 1.493, 8.104], [5.62, 2.829, 5.465], [5.017, 1.381, 7.57], [7.152, 7.524, 11.953], [6.311, 4.594, 11.344], [8.871, 6.285, 5.807], [3.566, 5.682, 11.18], [1.73, 9.021, 10.197], [7.275, 6.494, 6.148], [7.056, 3.385, 12.024], [9.974, 8.234, 13.226], [2.263, 4.556, 7.403], [8.531, 4.134, 7.732], [7.406, 0.148, 10.489], [10.399, 9.663, 6.669], [6.222, 5.468, 5.393], [3.064, 0.186, 8.914], [9.947, 9.051, 14.597], [7.186, 9.444, 6.729], [7.78, 0.787, 16.398], [4.12, 10.066, 23.849], [7.817, 8.561, 19.746], [2.265, 9.694, 19.851], [9.356, 2.419, 21.847], [7.616, 7.626, 23.803], [7.622, 10.068, 23.852], [5.867, 3.667, 23.431], [7.684, 1.763, 18.435], [7.618, 1.008, 22.326], [7.591, 0.625, 20.23], [2.66, 8.084, 18.773], [4.117, 2.373, 23.799], [0.629, 1.716, 18.298], [4.122, 6.253, 22.326], [9.369, 10.389, 22.038], [9.414, 5.998, 18.301], [4.116, 4.816, 23.857], [2.434, 0.373, 18.282], [2.362, 2.413, 21.846], [0.622, 4.813, 23.861], [9.364, 7.667, 21.846], [5.871, 10.39, 22.034], [0.565, 3.355, 19.737], [9.378, 0.235, 18.4], [7.751, 8.784, 16.892], [2.329, 4.348, 19.766], [0.482, 8.573, 19.883], [4.1, 3.212, 19.973], [5.871, 8.918, 23.424], [5.865, 2.416, 21.843], [4.116, 6.723, 18.163], [7.617, 4.818, 23.861], [9.37, 9.69, 20.072], [5.822, 2.666, 18.143], [0.612, 2.371, 23.802], [9.366, 3.668, 23.436], [6.058, 9.531, 19.937], [5.87, 5.137, 22.042], [5.923, 5.569, 18.155], [7.619, 6.256, 22.331], [2.448, 2.862, 18.087], [6.096, 0.102, 18.165], [2.373, 8.915, 23.424], [0.623, 6.25, 22.329], [9.635, 9.792, 16.445], [4.187, 0.256, 20.17], [2.378, 7.662, 21.839], [7.611, 2.374, 23.804], [4.126, 7.624, 23.797], [9.37, 5.141, 22.049], [0.752, 7.026, 18.546], [4.119, 1.004, 22.324], [9.344, 4.508, 19.646], [0.337, 0.935, 16.432], [4.088, 5.72, 20.169], [0.668, 0.621, 20.197], [0.627, 7.621, 23.796], [5.429, 8.105, 18.822], [2.37, 5.135, 22.039], [9.37, 8.919, 23.429], [0.66, 5.816, 20.263], [7.568, 5.772, 20.255], [0.62, 10.062, 23.855], [5.9, 4.418, 19.75], [4.074, 1.755, 18.637], [3.939, 6.814, 16.291], [2.367, 10.387, 22.035], [0.618, 1.003, 22.329], [2.368, 3.666, 23.432], [7.653, 3.338, 19.774], [5.872, 7.665, 21.839], [9.105, 1.654, 11.991], [2.313, 4.998, 15.308], [0.231, 8.346, 17.155], [9.241, 2.589, 14.748], [6.155, 0.741, 13.223], [9.352, 2.885, 17.985], [2.855, 9.297, 15.476], [7.447, 6.971, 18.609], [2.199, 5.578, 18.16], [6.33, 6.99, 15.144], [0.022, 9.218, 12.083], [8.917, 3.527, 11.521], [2.173, 1.144, 11.522]]}, "structure_after_r2SCAN": {"cell_angstrom": [10.5, 10.5, 29.0], "elements": "O O O O O O Si O O O O Si O Si O O O O O O Si Si O O O Si O O Si Si O O Si O O O Si Si O O O Si O Si O Si O O O O O Si Si Si O O Si Si O Si O Si O Si O O O Si O O O Si O O O Hf O O O Hf Hf Hf O O O Hf Hf O O O O O O O O O O O Hf O O Hf O Hf O Hf O O Hf Hf O O Hf O O Hf Hf Hf O O O O O Hf Hf Hf O O O O O O Hf O O O Hf Hf O O Hf Hf O O O Rb O Rb Rb O Rb Mg O Rb O Mg Rb", "tags": "1000110101101101010001000110101111010011010010111001100011011011001000101211222212112122121222211111122121122121211221122221211112122112111222121111111111111", "positions_angstrom": [[0.452, 6.689, 13.079], [0.661, 9.747, 8.115], [6.392, 0.08, 5.85], [7.056, 6.276, 7.739], [10.183, 0.135, 10.154], [7.131, 5.866, 12.008], [3.548, 4.322, 8.361], [3.78, 9.595, 12.838], [1.014, 5.761, 5.492], [2.951, 8.224, 7.688], [6.015, 8.18, 12.66], [2.032, 4.522, 5.791], [3.944, 7.212, 11.434], [6.595, 9.334, 9.85], [0.21, 8.219, 5.997], [8.714, 2.188, 9.482], [8.786, 9.761, 6.839], [3.489, 5.347, 9.605], [6.623, 9.384, 8.264], [3.448, 2.837, 9.009], [7.683, 5.137, 8.67], [7.262, 9.632, 16.691], [4.848, 4.446, 7.392], [6.923, 8.059, 5.914], [3.56, 4.6, 5.139], [10.155, 6.514, 9.434], [4.826, 4.688, 11.732], [0.083, 6.417, 7.903], [2.249, 9.274, 8.543], [8.781, 2.547, 7.864], [7.228, 7.926, 10.372], [2.427, 5.191, 12.165], [4.587, 8.645, 11.894], [6.093, 9.603, 15.659], [0.452, 0.403, 5.736], [10.479, 4.184, 12.422], [10.4, 6.648, 6.293], [6.131, 1.59, 6.417], [0.728, 5.925, 10.478], [8.576, 7.841, 12.775], [1.228, 3.154, 5.342], [0.818, 5.472, 12.034], [7.602, 1.926, 6.976], [0.953, 1.858, 6.303], [9.831, 8.027, 9.879], [5.069, 4.354, 5.785], [8.824, 5.638, 9.729], [5.138, 9.442, 10.546], [6.571, 4.551, 9.709], [2.431, 1.623, 6.912], [10.278, 2.245, 7.357], [0.284, 9.176, 10.482], [8.855, 0.925, 10.57], [3.51, 1.493, 8.104], [5.62, 2.829, 5.465], [5.017, 1.381, 7.57], [7.266, 7.461, 11.909], [6.39, 4.555, 11.348], [8.871, 6.285, 5.807], [3.65, 5.661, 11.175], [1.828, 8.948, 10.135], [7.275, 6.494, 6.148], [7.074, 3.319, 12.038], [10.138, 8.102, 13.162], [2.263, 4.556, 7.403], [8.531, 4.134, 7.732], [7.505, 0.033, 10.478], [10.399, 9.663, 6.669], [6.222, 5.468, 5.393], [3.064, 0.186, 8.914], [10.229, 8.768, 14.607], [7.186, 9.444, 6.729], [8.372, 0.37, 16.549], [4.784, 9.241, 23.937], [8.475, 7.85, 19.741], [2.919, 8.97, 19.923], [10.021, 1.595, 21.935], [8.281, 6.801, 23.891], [8.287, 9.244, 23.939], [6.532, 2.842, 23.519], [8.364, 1.121, 18.578], [8.283, 0.184, 22.414], [8.258, -0.121, 20.324], [3.294, 7.379, 18.829], [4.782, 1.548, 23.886], [1.316, 1.032, 18.414], [4.787, 5.429, 22.413], [10.034, 9.565, 22.125], [10.06, 5.296, 18.393], [4.781, 3.992, 23.945], [3.09, -0.322, 18.384], [3.027, 1.588, 21.934], [1.287, 3.988, 23.949], [10.029, 6.842, 21.934], [6.536, 9.566, 22.122], [1.257, 2.629, 19.878], [10.013, -0.417, 18.495], [8.285, 8.349, 16.825], [3.0, 3.655, 19.808], [1.119, 7.847, 19.934], [4.743, 2.475, 20.116], [6.536, 8.094, 23.511], [6.53, 1.592, 21.931], [4.76, 6.034, 18.186], [8.282, 3.993, 23.949], [10.016, 8.976, 20.131], [6.486, 2.047, 18.331], [1.277, 1.546, 23.89], [10.031, 2.843, 23.524], [6.715, 8.836, 19.974], [6.535, 4.313, 22.129], [6.556, 4.873, 18.236], [8.284, 5.432, 22.419], [3.126, 2.164, 18.201], [6.688, -0.5, 18.264], [3.038, 8.091, 23.512], [1.288, 5.426, 22.416], [10.224, 9.168, 16.556], [4.842, -0.483, 20.264], [3.043, 6.838, 21.927], [8.276, 1.55, 23.892], [4.791, 6.799, 23.885], [10.035, 4.316, 22.137], [1.386, 6.328, 18.598], [4.784, 0.18, 22.412], [10.026, 3.788, 19.731], [0.989, 0.283, 16.552], [4.737, 4.984, 20.23], [1.32, -0.133, 20.282], [1.292, 6.797, 23.883], [6.047, 7.414, 18.9], [3.035, 4.31, 22.126], [10.035, 8.095, 23.517], [1.336, 5.097, 20.318], [8.223, 5.041, 20.345], [1.285, 9.238, 23.942], [6.541, 3.689, 19.824], [4.754, 1.055, 18.757], [4.599, 6.288, 16.33], [3.032, 9.562, 22.123], [1.283, 0.178, 22.416], [3.033, 2.842, 23.519], [8.325, 2.635, 19.948], [6.536, 6.841, 21.927], [9.095, 1.523, 12.019], [2.694, 4.99, 15.084], [0.8, 7.638, 17.159], [9.97, 1.836, 14.689], [6.411, 0.644, 13.279], [10.034, 2.244, 18.151], [3.439, 8.914, 15.585], [8.064, 6.198, 18.748], [2.851, 4.893, 18.185], [6.88, 6.65, 15.042], [0.25, 9.145, 12.112], [8.946, 3.395, 11.638], [2.411, 1.041, 11.492]]}, "run_times": ["melt and quench of 2 cells with the learned potential PET-MAD, 64 runs (157 atoms): 2,213 to 6,063 s each on 4 vCPUs (AMD EPYC, Intel Xeon).", "r²SCAN relaxation, 122 runs (157 atoms): 121 to 1,077 s each on 16 vCPUs (AMD EPYC, Intel Xeon).", "HSE06 single point, 4 runs (157 atoms): 434 to 821 s each on 16 vCPUs (AMD EPYC, Intel Xeon)."]}